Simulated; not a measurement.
{"series": "Core levels after adsorption of compounds of Al on bare GaAs(110)", "what_changes": "the ligands", "about": "These values are gathered from the members' own records, and the series may have further members that aren't given here. A pair of members is compared in the methods that have both. The methods disagree on it if two put it in opposite orders, each by more than any stated margin, and it's otherwise too close to tell if one is within that margin. Signs are counted likewise. A percentage is null where the mean size is within the margin. Agreement between methods doesn't show that they're right.", "quantities": [{"quantity": "Al 2p3/2 binding energy from the clean face's vacuum level, in eV", "methods_and_checks": ["Plane-wave PAW DFT in VASP 6.6.1, as the difference of total energies with and without a core hole, corrected on a surface for the hole's periodic images. Each functional takes the same structure, which r²SCAN+rVV10 in our DFT code relaxed, mostly from a learned potential's proposal. Each element's binding energies are tied to one measured line, so the functionals' agreement on their size shows little, and it's their changes between members that test them. The runs have a frozen core, and on our test molecules r²SCAN's 2p shifts of Al, Si, P and S were on average 6 to 7% larger than all-electron PySCF's, by up to 0.6 eV, and some metals' were off by as large a share or more. A small shift whose initial- and final-state parts nearly cancel can be off by a larger one. A member with unlike atoms of an element gives the sort that its note names. Unless the quantity names an element, that atom can be of another element from one member to the next, as the one that binds comes first. Outside metals each face has its own zero, its vacuum level, so a change of binding energy between faces includes that of their potentials, and spectra wouldn't show it as it stands. Members can differ in their site and coverage, and their own records have the known errors."], "members": [{"member": "AlMe2Cl", "note": "2p3/2 of Al in AlMe2Cl, bonded to 2 C and Cl, and to As of the surface; its sort is unchecked against measurements", "r²SCAN": 78.14, "HSE06": 78.07, "PBEsol": 78.02}, {"member": "AlMe3", "note": "2p3/2 of Al in AlMe3, bonded to 3 C, and to As of the surface; its sort is unchecked against measurements", "r²SCAN": 78.17, "HSE06": 78.13, "PBEsol": 78.05}, {"member": "AlMe2(OiPr)", "note": "2p3/2 of Al in AlMe2(OiPr), bonded to O and 2 C, and to As of the surface; its sort is unchecked against measurements", "r²SCAN": 78.08, "HSE06": 78.02, "PBEsol": 77.96}, {"member": "AlEt3", "note": "2p3/2 of Al in AlEt3, bonded to 3 C, and to As of the surface; its own record has a doubt; its sort is unchecked against measurements", "r²SCAN": 78.11, "HSE06": 78.08, "PBEsol": 77.99}], "agreement": {"margin": 0.1, "all methods": {"on_each_member's_sign": {"agree": 4, "disagree": 0}, "on_each_pair's_order": {"agree": 0, "disagree": 0, "too_close_to_tell": 6}}, "HSE06 against r²SCAN": {"on_each_member's_sign": {"agree": 4, "disagree": 0}, "on_each_pair's_order": {"agree": 0, "disagree": 0, "too_close_to_tell": 6}, "mean_difference": -0.05, "mean_absolute_difference_as_percent_of_the_mean_size": 0.1, "mean_absolute_difference_in_changes_between_members_as_percent_of_their_mean_size": null}, "PBEsol against r²SCAN": {"on_each_member's_sign": {"agree": 4, "disagree": 0}, "on_each_pair's_order": {"agree": 0, "disagree": 0, "too_close_to_tell": 6}, "mean_difference": -0.12, "mean_absolute_difference_as_percent_of_the_mean_size": 0.2, "mean_absolute_difference_in_changes_between_members_as_percent_of_their_mean_size": null}}}, {"quantity": "shift of the named atom's line from the free molecule's, in eV", "methods_and_checks": ["Plane-wave PAW DFT in VASP 6.6.1, as the difference of total energies with and without a core hole, corrected on a surface for the hole's periodic images. Each functional takes the same structure, which r²SCAN+rVV10 in our DFT code relaxed, mostly from a learned potential's proposal. Each element's binding energies are tied to one measured line, so the functionals' agreement on their size shows little, and it's their changes between members that test them. The runs have a frozen core, and on our test molecules r²SCAN's 2p shifts of Al, Si, P and S were on average 6 to 7% larger than all-electron PySCF's, by up to 0.6 eV, and some metals' were off by as large a share or more. A small shift whose initial- and final-state parts nearly cancel can be off by a larger one. A member with unlike atoms of an element gives the sort that its note names. Unless the quantity names an element, that atom can be of another element from one member to the next, as the one that binds comes first. Outside metals each face has its own zero, its vacuum level, so a change of binding energy between faces includes that of their potentials, and spectra wouldn't show it as it stands. Members can differ in their site and coverage, and their own records have the known errors."], "members": [{"member": "AlMe2Cl", "note": "2p3/2 of Al in AlMe2Cl, bonded to 2 C and Cl, and to As of the surface; counted from free AlMe2Cl's Al bonded to 2 C and Cl; its sort is unchecked against measurements", "r²SCAN": -2.31, "HSE06": -2.36, "PBEsol": -2.35}, {"member": "AlMe3", "note": "2p3/2 of Al in AlMe3, bonded to 3 C, and to As of the surface; counted from free AlMe3's Al bonded to 3 C; its sort is unchecked against measurements", "r²SCAN": -1.17, "HSE06": -1.17, "PBEsol": -1.27}, {"member": "AlMe2(OiPr)", "note": "2p3/2 of Al in AlMe2(OiPr), bonded to O and 2 C, and to As of the surface; counted from free AlMe2(OiPr)'s Al bonded to O and 2 C; its sort is unchecked against measurements", "r²SCAN": -1.35, "HSE06": -1.41, "PBEsol": -1.42}, {"member": "AlEt3", "note": "2p3/2 of Al in AlEt3, bonded to 3 C, and to As of the surface; counted from free AlEt3's Al bonded to 3 C; its own record has a doubt; its sort is unchecked against measurements", "r²SCAN": -0.79, "HSE06": -0.8, "PBEsol": -0.89}], "agreement": {"margin": 0.1, "all methods": {"on_each_member's_sign": {"agree": 4, "disagree": 0}, "on_each_pair's_order": {"agree": 6, "disagree": 0}}, "HSE06 against r²SCAN": {"on_each_member's_sign": {"agree": 4, "disagree": 0}, "on_each_pair's_order": {"agree": 6, "disagree": 0}, "mean_difference": -0.03, "mean_absolute_difference_as_percent_of_the_mean_size": 2.1, "mean_absolute_difference_in_changes_between_members_as_percent_of_their_mean_size": 4.6}, "PBEsol against r²SCAN": {"on_each_member's_sign": {"agree": 4, "disagree": 0}, "on_each_pair's_order": {"agree": 6, "disagree": 0}, "mean_difference": -0.0775, "mean_absolute_difference_as_percent_of_the_mean_size": 5.5, "mean_absolute_difference_in_changes_between_members_as_percent_of_their_mean_size": 4.4}}}, {"quantity": "C 1s binding energy from the clean face's vacuum level, in eV", "methods_and_checks": ["Plane-wave PAW DFT in VASP 6.6.1, as the difference of total energies with and without a core hole, corrected on a surface for the hole's periodic images. Each functional takes the same structure, which r²SCAN+rVV10 in our DFT code relaxed, mostly from a learned potential's proposal. Each element's binding energies are tied to one measured line, so the functionals' agreement on their size shows little, and it's their changes between members that test them. The runs have a frozen core, and on our test molecules r²SCAN's 2p shifts of Al, Si, P and S were on average 6 to 7% larger than all-electron PySCF's, by up to 0.6 eV, and some metals' were off by as large a share or more. A small shift whose initial- and final-state parts nearly cancel can be off by a larger one. A member with unlike atoms of an element gives the sort that its note names. Unless the quantity names an element, that atom can be of another element from one member to the next, as the one that binds comes first. Outside metals each face has its own zero, its vacuum level, so a change of binding energy between faces includes that of their potentials, and spectra wouldn't show it as it stands. Members can differ in their site and coverage, and their own records have the known errors."], "members": [{"member": "AlMe2Cl", "note": "1s of C in AlMe2Cl, bonded to 3 H and Al; the mean of 1 at 288.20 and 1 at 288.17 in r²SCAN; its sort is unchecked against measurements", "r²SCAN": 288.18, "HSE06": 288.2, "PBEsol": 288.24}, {"member": "AlMe3", "note": "1s of C in AlMe3, bonded to 3 H and Al, and to Ga of the surface; its sort is unchecked against measurements", "r²SCAN": 288.95, "HSE06": 288.93, "PBEsol": 288.97}, {"member": "AlMe2(OiPr)", "note": "1s of C in AlMe2(OiPr), bonded to 3 H and Al; its sort is unchecked against measurements", "r²SCAN": 288.22, "HSE06": 288.23, "PBEsol": 288.29}, {"member": "AlEt3", "note": "1s of C in AlEt3, bonded to 2 H, C and Al, and to Ga of the surface; its own record has a doubt; its sort is unchecked against measurements", "r²SCAN": 289.08, "HSE06": 289.08, "PBEsol": 289.13}], "agreement": {"margin": 0.1, "all methods": {"on_each_member's_sign": {"agree": 4, "disagree": 0}, "on_each_pair's_order": {"agree": 5, "disagree": 0, "too_close_to_tell": 1}}, "HSE06 against r²SCAN": {"on_each_member's_sign": {"agree": 4, "disagree": 0}, "on_each_pair's_order": {"agree": 5, "disagree": 0, "too_close_to_tell": 1}, "mean_difference": 0.0025, "mean_absolute_difference_as_percent_of_the_mean_size": 0.0, "mean_absolute_difference_in_changes_between_members_as_percent_of_their_mean_size": 3.8}, "PBEsol against r²SCAN": {"on_each_member's_sign": {"agree": 4, "disagree": 0}, "on_each_pair's_order": {"agree": 5, "disagree": 0, "too_close_to_tell": 1}, "mean_difference": 0.05, "mean_absolute_difference_as_percent_of_the_mean_size": 0.0, "mean_absolute_difference_in_changes_between_members_as_percent_of_their_mean_size": 4.7}}}, {"quantity": "shift from the substrate's own line, of a surface atom that the species has changed, in eV", "methods_and_checks": ["Plane-wave PAW DFT in VASP 6.6.1, as the difference of total energies with and without a core hole, corrected on a surface for the hole's periodic images. Each functional takes the same structure, which r²SCAN+rVV10 in our DFT code relaxed, mostly from a learned potential's proposal. Each element's binding energies are tied to one measured line, so the functionals' agreement on their size shows little, and it's their changes between members that test them. The runs have a frozen core, and on our test molecules r²SCAN's 2p shifts of Al, Si, P and S were on average 6 to 7% larger than all-electron PySCF's, by up to 0.6 eV, and some metals' were off by as large a share or more. A small shift whose initial- and final-state parts nearly cancel can be off by a larger one. A member with unlike atoms of an element gives the sort that its note names. Unless the quantity names an element, that atom can be of another element from one member to the next, as the one that binds comes first. Outside metals each face has its own zero, its vacuum level, so a change of binding energy between faces includes that of their potentials, and spectra wouldn't show it as it stands. Members can differ in their site and coverage, and their own records have the known errors."], "members": [{"member": "AlMe2Cl", "note": "2p3/2 of surface Ga bonded to 3 As, and to Cl of the species; its sort is unchecked against measurements", "r²SCAN": 0.14, "HSE06": 0.14, "PBEsol": 0.12}, {"member": "AlMe3", "note": "2p3/2 of surface Ga bonded to 3 As, and to C of the species; its sort is unchecked against measurements", "r²SCAN": -0.36, "HSE06": -0.37, "PBEsol": -0.33}, {"member": "AlMe2(OiPr)", "note": "2p3/2 of surface Ga bonded to 3 As, and to O of the species; its sort is unchecked against measurements", "r²SCAN": 0.03, "HSE06": 0.04, "PBEsol": 0.02}, {"member": "AlEt3", "note": "2p3/2 of surface Ga bonded to 3 As, and to C of the species; its own record has a doubt; its sort is unchecked against measurements", "r²SCAN": -0.42, "HSE06": -0.43, "PBEsol": -0.39}], "agreement": {"margin": 0.1, "all methods": {"on_each_member's_sign": {"agree": 3, "disagree": 0, "too_close_to_tell": 1}, "on_each_pair's_order": {"agree": 4, "disagree": 0, "too_close_to_tell": 2}}, "HSE06 against r²SCAN": {"on_each_member's_sign": {"agree": 3, "disagree": 0, "too_close_to_tell": 1}, "on_each_pair's_order": {"agree": 4, "disagree": 0, "too_close_to_tell": 2}, "mean_difference": -0.0025, "mean_absolute_difference_as_percent_of_the_mean_size": 3.2, "mean_absolute_difference_in_changes_between_members_as_percent_of_their_mean_size": 3.4}, "PBEsol against r²SCAN": {"on_each_member's_sign": {"agree": 3, "disagree": 0, "too_close_to_tell": 1}, "on_each_pair's_order": {"agree": 4, "disagree": 0, "too_close_to_tell": 2}, "mean_difference": 0.0075, "mean_absolute_difference_as_percent_of_the_mean_size": 9.5, "mean_absolute_difference_in_changes_between_members_as_percent_of_their_mean_size": 9.2}}}]}